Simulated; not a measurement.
{"formula": "BaTi6O13", "space_group": "P-1", "property": "Bader charges", "method": {"name": "r²SCAN, with Bader's analysis of the density", "program": "our DFT code", "known_error": "In our tests on over 100 crystals, our DFT code's and VASP's mean charges of an element differed by 0.01 e in the median, and by about 0.3 e at most, in perchlorates, where our DFT code's match a calculation with all the electrons."}, "notes": ["Sites are numbered by element in the order of the structure's list, and are given only where an element's atoms differ by 0.05 e or more.", "A Bader charge is not an oxidation state: in a salt it's usually smaller, and in an alloy it also counts how the atoms share the space.", "Our own script averages the atoms' charges, and gives any maximum of the density on a bond between two like atoms of a non-metal or metalloid to those atoms.", "The remaining notes are on the crystal's structure and ground state.", "In a wide-gap oxide of Ti, V, Nb, Ta, Mo or W, the gap in r²SCAN is typically 0 to 15% below the measured edge of absorption, by our tests."], "values": {"mean_charges_e": {"Ba": 1.68, "Ti": 2.34, "O": -1.21}, "charges_of_unlike_sites_e": {"O1": -1.21, "O2": -1.23, "O3": -1.22, "O4": -1.14, "O5": -1.25, "O6": -1.21, "O7": -1.17, "O8": -1.21, "O9": -1.24, "O10": -1.19, "O11": -1.22, "O12": -1.21, "O13": -1.21}, "mean_basin_volumes_Å3": {"Ba": 23.2, "Ti": 6.9, "O": 12.7}}, "structure": {"cell": {"a": 7.481, "b": 7.538, "c": 9.893, "alpha": 72.44, "beta": 74.54, "gamma": 60.99}, "sites": [["Ba", "2i", 0.1756, 0.0313, 0.1307], ["Ti", "2i", 0.092, 0.1554, 0.503], ["Ti", "2i", 0.1812, 0.3716, 0.7517], ["Ti", "2i", 0.255, 0.5079, 0.2793], ["Ti", "2i", 0.2907, 0.5411, 0.981], ["Ti", "2i", 0.3691, 0.7247, 0.5029], ["Ti", "2i", 0.4218, 0.9165, 0.7682], ["O", "2i", 0.0472, 0.4147, 0.3743], ["O", "2i", 0.0628, 0.6754, 0.1405], ["O", "2i", 0.1017, 0.8739, 0.5995], ["O", "2i", 0.1301, 0.5421, 0.8721], ["O", "2i", 0.1909, 0.7116, 0.3767], ["O", "2i", 0.2236, 0.1513, 0.6397], ["O", "2i", 0.2406, 0.8288, 0.8905], ["O", "2i", 0.3317, 0.9899, 0.3875], ["O", "2i", 0.3442, 0.2924, 0.1395], ["O", "2i", 0.3734, 0.1309, 0.853], ["O", "2i", 0.3817, 0.4457, 0.6092], ["O", "2i", 0.4446, 0.5827, 0.117], ["O", "2i", 0.4827, 0.2763, 0.3665]], "relaxed_in": "r²SCAN", "starting_structure": "a measured one from the Crystallography Open Database"}, "ground_state": {"method": "r²SCAN", "program": "our DFT code", "energy_above_hull_meV_per_atom": 1, "magnetic_order": "none"}, "run_times": {"this_property": ["Our DFT code, r²SCAN single point with Bader charges (40 atoms, 90 k-points): 38 s on 16 vCPUs (AMD EPYC)."]}}